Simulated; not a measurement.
{"formula": "Y3Al2Si2", "space_group": "Immm", "property": "electric field gradients and quadrupole couplings", "method": {"name": "r²SCAN", "program": "dft", "known_error": "In our tests on 74 crystals, none a known magnet or with a U, 83 quadrupole couplings lay typically 10% from the measured ones, but small ones can be far off, and in four salts with nearly degenerate d orbitals Fe's Mössbauer splittings were mostly 1.6 to 3 times too large."}, "notes": ["The gradients are for atoms at rest. Vzz is the tensor's principal value of largest size. A coupling is the size of eQVzz/h, for the isotope's tabulated quadrupole moment Q (Stone, IAEA, INDC(NDS)-0833, 2021). A site's number counts its element's sites in the structure's order.", "The gradients are those of the magnetic state, whose order, uneven filling of the orbitals or slight distortion can give a site a gradient or an asymmetry that the structure's symmetry forbids. Where it makes a site's atoms differ, the largest is given. An NQR line leaves out the hyperfine field of that order, which would split it."], "caution": "Some of these results are doubtful; see the notes after them.", "values": {"sites": {"Y1": {"Vzz_1e21_V_per_m2": -5.04, "asymmetry": 0.34}, "Y2": {"Vzz_1e21_V_per_m2": 1.38, "asymmetry": 0.3}, "Al": {"Vzz_1e21_V_per_m2": 0.77, "asymmetry": 0.47, "Vzz_axis": "along a", "isotope": "27Al", "quadrupole_coupling_size_MHz": 2.73, "highest_NQR_line_MHz": 0.787}, "Si": {"Vzz_1e21_V_per_m2": 1.36, "asymmetry": 0.42}}}, "structure": {"cell": {"a": 3.979, "b": 4.241, "c": 18.361}, "sites": [["Y", "2a", 0, 0, 0], ["Y", "4j", 0.5, 0, 0.1879], ["Al", "4i", 0, 0, 0.432], ["Si", "4j", 0.5, 0, 0.3523]], "relaxed_in": "r²SCAN", "starting_structure": "a guess, made by putting other elements into a structure that a learned potential had relaxed, and scaling its cell"}, "ground_state": {"method": "r²SCAN", "program": "dft", "energy_above_hull_meV_per_atom": 32, "magnetic_order": "antiferromagnetic"}, "notes_on_the_results": {"notes": ["By Löwdin's projections, Al's p orbital along the axis of Vzz holds 0.71 electrons, and the two across it 0.84 each on average. These counts move charge from anions to cations, so they compare only between sites with like neighbours, and to about 0.03 electron. In our tests an imbalance of under 0.2 electron followed the gradient poorly.", "At Y1, Y2 and Si, a coarser mesh of k-points may change the gradient by up to a quarter, or by 0.04 × 10²¹ V/m² where it is small.", "The remaining notes are on the crystal's structure and ground state.", "Each spin is spread over several atoms or lies between them. The spin density's absolute value adds up to 0.91 μB per formula unit, and the moments within atomic spheres, without their signs, to 0.32. The state that counts as parallel spins has a net moment of 0.64 μB per formula unit. DFT often gives a metal weak moments that the real one lacks, so this one's may not be real."]}, "run_times": {"this_property": ["r²SCAN single point with electric field gradients, 2 runs (14 atoms, spin-polarised): 98 s (288 k-points) and 6.6 min (624 k-points) on 4 vCPUs (Intel Xeon).", "r²SCAN single point (14 atoms, 320 k-points, spin-polarised): 3.2 min on 4 vCPUs (Intel Xeon).", "Together these used 46 vCPU-minutes."]}}